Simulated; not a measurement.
{"formula": "Cd3ZnS4", "space_group": "P-43m", "property": "point defect", "of": {"defect": "N on S's site"}, "method": {"name": "HSE06 supercell at one k-point, with the atoms held where r²SCAN left them after a search in PBEsol, and corrected for its size", "program": "VASP 6.6.1, with our DFT code for the band gap and the permittivities, and pydefect 0.10.1 for the correction", "known_error": "Only two deep acceptors' levels were checked, which were 0.06 and 0.13 eV deeper than measured."}, "notes": ["VASP then ran HSE06 on six of the defect's structures and on the perfect cell, with the atoms held. Those are the states that were stable in r²SCAN or might become so, and the hybrid hasn't tested any other charge. The valence-band top is the perfect cell's highest level, moved by r²SCAN's step from its k-point to the true top, and the gap of 2.3 eV is HSE06's by our DFT code.", "Each charge's spin was chosen at a k-point that splits degenerate levels, and in PBEsol unless another came close there, so a higher one may be the true one. Only the nearest neighbours are listed, so longer bonds may be left out.", "The remaining notes are on the crystal's structure and ground state.", "The gap in r²SCAN is typically 20 to 30% too narrow, by our tests."], "caution": "Some of these results are doubtful; see the notes after them.", "structure": {"cell": {"a": 5.753}, "sites": [["Cd", "3c", 0, 0.5, 0.5], ["Zn", "1a", 0, 0, 0], ["S", "4e", 0.2365, 0.2365, 0.2365]], "relaxed_in": "r²SCAN", "starting_structure": "a calculated one from the Materials Project"}, "values": {"host_band_gap_eV": 2.33, "stable_charges": null, "transition_levels": [{"charges": "+3/+2", "above_valence_band_eV": 0.2, "below_conduction_band_eV": 2.14}, {"charges": "+2/0", "above_valence_band_eV": null, "below_conduction_band_eV": null}, {"charges": "0/-1", "above_valence_band_eV": 0.6, "below_conduction_band_eV": 1.73}]}, "ground_state": {"method": "r²SCAN", "program": "our DFT code", "energy_above_hull_meV_per_atom": 13, "magnetic_order": "none"}, "notes_on_the_results": {"notes": ["Charges from +3 to −1 were calculated, in a supercell of 48 atoms whose images lie 10.0 Å apart. There, at one mean-value k-point, away from Γ, VASP relaxed 20 defect structures with PBEsol, and then, with r²SCAN, the best at each charge that the defect held. A relaxation stops, often at its first step in the second functional, once it is predicted to gain under 4 meV more in the first or 8 meV in the second, and that gain is counted. One that runs out of steps may have up to 50 meV left. The size correction (after Kumagai and Oba) uses a static permittivity of 9.1.", "The study in r²SCAN has these doubts. The closed shell at a charge of +1 came out unstable beside a stable open one, from whose structure it wasn't started. So a lower form or spin of it may have been missed, and its energy and levels aren't settled. The hybrid ran only on its structures, so a level beside a charge of +1 isn't settled here either.", "As the Fermi level rises through the gap, the defect's charge seems to go from +3 to +2, then 0, then −1. (+3/+2) lies 0.20 eV above the valence-band top and 2.14 eV below the conduction-band bottom. (+2/0) isn't settled, and came out 0.55 eV above the valence-band top and 1.78 eV below the conduction-band bottom. It takes more than one electron at once, but there the charge +1 lies 0.03 eV higher, so near that a negative U isn't shown. (0/−1) lies 0.60 eV above the valence-band top and 1.73 eV below the conduction-band bottom.", "Counting from the valence-band top, the study from r²SCAN's energies, in the same gap, has (+3/+2) at 0.18 eV; (+2/0) at 0.34 eV; (0/−1) at 0.67 eV. Not all of that study's levels are settled.", "At a charge of −1, it has 1 Zn at 1.94 Å and 3 Cd at 2.18 Å, where S had 1 Zn at 2.36 Å and 3 Cd at 2.54 Å. At a charge of 0, with one unpaired electron and 69% of the atoms' spin on one N, it has 1 Zn at 1.97 Å and 3 Cd at 2.23 to 2.29 Å, where S had 1 Zn at 2.36 Å and 3 Cd at 2.54 Å. At a charge of +2, with one unpaired electron and 71% of the atoms' spin on one N, it has 1 S at 1.66 Å, 1 Zn at 1.95 Å and 1 Cd at 2.33 Å, where S had 1 Zn at 2.36 Å and 3 Cd at 2.54 Å (of which 2 Cd are now 3.80 to 4.62 Å away), and lies 1.7 Å off the site, and one S atom has moved 0.7 Å towards the defect's site. At a charge of +3, with two unpaired electrons and 85% of the atoms' spin on one N and one S, it has 1 S at 1.58 Å, 1 Zn at 2.02 Å and 1 Cd at 2.69 Å, where S had 1 Zn at 2.36 Å and 3 Cd at 2.54 Å (of which 2 Cd are now 3.82 to 4.67 Å away), and lies 1.7 Å off the site, and one S atom has moved 0.8 Å towards the defect's site.", "At a charge of +3, HSE06 leaves a force of 0.8 eV/Å, net of any in the perfect cell, on an atom, so that state might gain up to some tenths of an eV by relaxing.", "That near the valence-band top, and at so high a charge, (+3/+2) may not lie in the gap at all, given the error of the correction for the cell's size."]}, "run_times": {"this_property": ["Our DFT code, r²SCAN single point (8 atoms, 54 k-points): 11 s on 4 vCPUs (Intel Xeon).", "Our DFT code, HSE06 single point (8 atoms, 54 k-points): 15 s on 16 vCPUs (AMD EPYC).", "Our DFT code, r²SCAN single point with band energies (8 atoms, 5×5×5 k-mesh, bands at 4 k-points): 6 s on 4 vCPUs (AMD EPYC).", "Our DFT code, r²SCAN DFPT Γ-point phonons, permittivity and Born charges with their ground state (8 atoms, 5×5×5 k-mesh, further k-points of its own for the field's response): 21 s on 16 vCPUs (AMD EPYC).", "pydefect, finite-size charge corrections, 32 runs: 2 to 3 s each on 4 vCPUs, summing to 65 s.", "Its runs, timed or not, include those on the perfect crystal, and the semilocal search for the defect's structures."]}}